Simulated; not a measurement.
{"formula": "Zr3AgC", "space_group": "Cmcm", "property": "orbital make-up of the electronic states", "method": {"name": "r²SCAN, with Löwdin's projections of the states", "program": "our DFT code", "known_error": "In our tests on 61 crystals, our DFT code and VASP agreed within 0.05 eV on a centre and 1 point on a share nine times in ten, but another choice of orbitals often changes a share by 10 to 60% of itself, and typically moves a centre by 0.1 eV, or by 0.3 for an early metal's d and 0.7 for a metal's p."}, "notes": ["Our DFT code projects the states on free atoms' orbitals, made orthogonal by Löwdin's method, and our own script averages over energy, so counts and shares are approximate.", "A shell's centre is the mean energy of the middle 80% of its filled states, over all its element's atoms, and its marks are the means around their 10% and 90% points. Its count includes its share of the bonds, so a formally empty shell has one too.", "Energies are from the Fermi level, and states are counted down to −12 eV, or −17 for Zr 4d and C 2p. A shell may have gaps between its marks, so its centre is a mean and needn't be a level. Weight in a distant band can pull a mark far out, and the centre too.", "Densities of states are of both spins, and are converged to about 5%, except beside narrow peaks and in dips. Those at the Fermi level are averaged over about 0.1 eV, so beside a steep edge they take in its tail.", "The rest of the states lies in shells that aren't named, such as most elements' outer s, or in no orbital, as between the atoms. Most metals' empty p shells aren't projected on, so their neighbours' counts and shares take in part of that weight."], "structure": {"cell": {"a": 3.371, "b": 11.924, "c": 9.128}, "sites": [["Zr", "4c", 0, 0.0489, 0.25], ["Zr", "8f", 0, 0.3764, 0.0518], ["Ag", "4c", 0, 0.7484, 0.25], ["C", "4a", 0, 0, 0]], "relaxed_in": "r²SCAN", "starting_structure": "a calculated one from the Alexandria database"}, "values": {"filled_shells": {"Zr 4d": {"electrons_per_atom": 3.0, "centre_eV": -1.92, "lower_mark_eV": -5.7, "upper_mark_eV": -0.3}, "Ag 4d": {"electrons_per_atom": 9.7, "centre_eV": -5.39, "lower_mark_eV": -5.7, "upper_mark_eV": -4.8}, "C 2p": {"electrons_per_atom": 3.3, "centre_eV": -3.1, "lower_mark_eV": -4.3, "upper_mark_eV": -1.7}}, "states_at_the_fermi_level_per_eV_per_atom": 0.6, "mean_states_per_eV_per_atom_in_ranges_from_the_fermi_level": {"−1.5 to 0 eV": 0.83, "−0.3 to 0 eV": 0.6, "0 to 0.3 eV": 0.65, "0 to 1.5 eV": 0.63}, "shares_at_the_fermi_level_percent": {"Zr 4d": 81, "Ag 4d": 3, "C 2p": 3, "the rest": 14}, "states_at_the_fermi_level_per_eV_per_atom_of_its_element": {"Zr 4d": 0.81, "Ag 4d": 0.082, "C 2p": 0.082}}, "ground_state": {"method": "r²SCAN", "program": "our DFT code", "energy_above_hull_meV_per_atom": 16, "magnetic_order": "none"}, "notes_on_the_results": {"notes": ["Within 1.5 eV of the Fermi level the density of states, per eV and atom and averaged over about 0.1 eV, is highest (1.20) at −0.90 eV. It stays above half of that from −1.43 to −0.12 eV. Within 1.5 eV of the Fermi level it is lowest (0.49) at +1.45 eV."]}, "run_times": {"this_property": ["Our DFT code, r²SCAN single point with density of states (10 atoms, 484 k-points, 3,200-point k-mesh for the density of states): 40 s on 16 vCPUs (AMD EPYC)."]}}